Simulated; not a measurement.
{"formula": "SrPdGe2Si", "space_group": "I4mm", "property": "band gap", "method": {"name": "HSE06, without phonons or spin–orbit coupling", "program": "dft", "known_error": "In our tests HSE06 closed several narrow gaps, of up to 0.3 eV, and an optical one of 0.75 eV. A zero can also be false where the real crystal has a lower symmetry."}, "structure": {"cell": {"a": 4.436, "c": 10.106}, "sites": [["Sr", "2a", 0, 0, 0], ["Pd", "2a", 0, 0, 0.3657], ["Ge", "4b", 0, 0.5, 0.245], ["Si", "2a", 0, 0, 0.6043]], "relaxed_in": "r²SCAN", "starting_structure": "a calculated one from the Open Quantum Materials Database"}, "values": {"band_gap_eV": 0.0}, "ground_state": {"method": "r²SCAN", "program": "dft", "energy_above_hull_meV_per_atom": 13, "band_gap_eV": 0.0, "magnetic_order": "none"}, "run_times": {"this_property": ["HSE06 single point with band energies (5 atoms, 147 k-points, bands at 7 k-points): 17 s on 16 vCPUs (AMD EPYC)."]}}